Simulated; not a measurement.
{"material": "Ta₅Si₃ on β-Ga₂O₃(100)", "family": "contacts to zinc oxide and gallium oxide", "design": {"semiconductor": "beta-Ga2O3", "face": "(100)", "contact": "Ta5Si3"}, "name": "Ta₅Si₃ on β-Ga₂O₃(100)", "semiconductor": "beta-Ga2O3", "semiconductor_face": "(100)", "contact": "Ta5Si3", "contact_structure": "relaxed from COD 1528331", "contact_space_group": "I4/mcm", "spin": "none, so any magnetic order is left out", "terminating_element": null, "segregated_element": null, "method": "Periodic cells of alternating semiconductor and contact, each with two interfaces and its own orientation of the contact, which takes the strain. The learned potential PET-MAD chose each cell's endings and arrangement. The DFT code then relaxed all but the semiconductor's middle in r²SCAN (PAW, 480 eV). A barrier joins r²SCAN's Fermi level to the bulk's HSE06 band edges through the electrostatic potential in that middle. It and the interface energy are means of the cell's two interfaces. The interface energy is against the bulk semiconductor and the strained contact, whose strain energy is the learned potential's, at the chemical potentials given, which are in the middle of any range that is left free, and against the pure element for any added atoms. That with no reservoir has each cell at the potentials that favour it least, of those that the two crystals allow. A relaxation has settled once its forces are under 0.12 eV/Å and the next step promises under 0.03 eV, or once they are under 0.35 eV/Å and two steps have gained under 0.03 eV.", "check_against_measurements": {"summary": "This method failed its comparison with measurements on such contacts. Against published electron barriers of 28 contacts on ZnO and β-Ga₂O₃, it was 0.57 eV off (root mean square), and 0.28 eV too low on average. The difference between two contacts was 0.75 eV off, which is worse than the 0.25 eV of predicting none, as it makes barriers vary with the metal far more than measured ones do. Compounds and interface energies are unchecked. That comparison came before the search was made to favour stoichiometric faces, and a rerun of most of its cases was still worse than predicting none. The calculated gaps of ZnO and β-Ga₂O₃ are only 2.50 and 4.19 eV, against a measured 3.35 (as quoted in Allen's thesis, University of Canterbury, 2008) and 4.88 (as quoted by Mock et al., Physical Review B 96, 245205, 2017), so hole barriers are probably too low. So these values are this method's, and aren't known to be a real contact's.", "properties": {}}, "notes": ["every interface is clean and at 0 K; the search lets the outer 3 to 4 Å of each crystal mix, which for a reactive metal can take up most or all of the contact, as that may be only 11 Å thick", "the search is short and can miss the lowest arrangement, and the barriers have no image lowering or band bending", "the k-mesh is shifted to leave out the zone's centre, so states at a band's very edge aren't sampled; a negative barrier means that the Fermi level lies in the band, and its size is rough", "in choosing the cells, any more or less O than a stoichiometric face has was priced at whichever end of the semiconductor's range of chemical potentials favours it least"], "caution": "Some of these results are doubtful; see the notes after them.", "electron_barrier_eV": 0.4, "hole_barrier_eV": 3.78, "hse06_band_gap_eV": 4.19, "interface_energy_J_per_m2": 1.3, "interface_energy_with_no_reservoir_J_per_m2": 2.07, "values_are": "means over the cells", "cells_without_a_result": 0, "barrier_standard_error_eV": 0.16, "barrier_standard_error_is": "from the 0.27 eV by which such a contact's cells usually scatter", "chemical_potentials_against_the_elements_eV": {"Ga": -2.61, "O": -1.74, "Ta": -0.53, "Si": -0.89}, "cells": [{"contact_face": "(103)", "contact_strains_percent": [1.5, -6.9], "area_angstrom2": 70.6, "formula": "Ga70O110Si24Ta41", "electron_barrier_eV": 0.27, "hole_barrier_eV": 3.92, "interface_energy_J_per_m2": 1.04, "k_mesh": [4, 2, 1], "largest_force_eV_per_angstrom": 0.066, "relaxation_settled": true, "thickest_mixed_layer_angstrom": 0.4, "contact_atoms": 65, "contact_atoms_over_3.6_angstrom_from_the_semiconductors": 38, "structure_from_the_learned_potential": {"lattice_angstrom": [[-6.077, 0.0, 0.0], [-3.038, -11.616, 0.0], [-0.585, -4.875, 42.083]], "species": ["Ta", "Si", "Si", "Ta", "Ta", "Si", "Ta", "Ta", "Si", "Ta", "Ta", "Si", "Ta", "Ta", "Si", "O", "Ta", "O", "O", "O", "Ga", "O", "Ga", "O", "O", "O", "O", "O", "O", "O", "O", "O", "O", "Ga", "Ga", "Ga", "Ga", "Ga", "Ga", "Ga", "Ga", "O", "O", "O", "O", "O", "O", "O", "O", "Ga", "Ga", "Ga", "Ga", "Ga", "Ga", "Ga", "Ga", "O", "O", "O", "O", "O", "O", "O", "O", "O", "O", "O", "O", "O", "O", "O", "O", "Ga", "Ga", "Ga", "Ga", "Ga", "Ga", "Ga", "Ga", "O", "O", "O", "O", "O", "O", "O", "O", "Ga", "Ga", "Ga", "Ga", "Ga", "Ga", "Ga", "Ga", "O", "O", "O", "O", "O", "O", "O", "O", "O", "O", "O", "O", "O", "O", "O", "O", "Ga", "Ga", "Ga", "Ga", "Ga", "Ga", "Ga", "Ga", "O", "O", "O", "O", "O", "O", "O", "O", "Ga", "Ga", "Ga", "Ga", "Ga", "Ga", "Ga", "Ga", "O", "O", "O", "O", "O", "O", "O", "O", "O", "O", "O", "O", "O", "O", "O", "O", "Ga", "Ga", "Ga", "Ga", "Ga", "Ga", "Ga", "Ga", "O", "O", "O", "O", "O", "O", "O", "O", "Ga", "Ga", "Ga", "Ga", "Ga", "O", "Ga", "Ga", "O", "O", "O", "Ga", "O", "O", "O", "O", "O", "Ga", "O", "O", "Ga", "O", "Ga", "O", "O", "Ga", "Ta", "O", "Si", "Ta", "Ta", "Ta", "Si", "Ta", "Si", "Ta", "Ta", "Si", "Ta", "Ta", "Si", "Si", "Ta", "Ta", "Ta", "Si", "Ta", "Si", "Ta", "Si", "Ta", "Ta", "Ta", "Si", "Ta", "Si", "Ta", "Si", "Ta", "Ta", "Ta", "Si", "Ta", "Si", "Ta", "Si", "Ta", "Ta", "Ta", "Si", "Ta", "Si", "Ta", "Si", "Ta", "Ta"], "cartesian_positions_angstrom": [[-6.704, -4.217, -17.052], [-3.98, -0.665, -16.988], [-4.645, -5.777, -16.662], [-3.724, -8.276, -16.645], [-3.693, -3.321, -16.544], [-3.906, -10.952, -16.15], [-6.667, -7.372, -16.039], [-7.713, -10.132, -15.824], [-5.445, -9.481, -15.183], [-5.743, -1.402, -15.056], [-2.484, -5.598, -14.975], [-1.788, -2.957, -14.95], [-2.784, -0.465, -14.781], [-5.448, -4.381, -14.421], [-2.475, -8.276, -14.384], [-6.534, -6.19, -14.096], [-4.871, -7.373, -13.694], [-5.404, -2.73, -13.539], [-3.996, -5.559, -13.513], [-3.049, -11.636, -13.213], [-7.568, -10.543, -13.084], [-3.316, -8.598, -12.891], [-4.474, -10.453, -12.84], [-2.928, -0.096, -12.858], [-5.914, -8.745, -12.727], [-7.639, -10.054, -11.191], [-1.515, -4.127, -11.05], [-4.461, -10.062, -11.005], [-4.554, -4.108, -11.003], [-7.65, -7.35, -10.952], [-4.599, -7.28, -11.028], [-4.528, -1.621, -10.922], [-1.493, -1.634, -10.918], [-3.07, -8.539, -10.834], [-6.139, -8.528, -10.841], [-6.054, -2.855, -10.748], [-3.024, -2.868, -10.715], [-7.578, -11.611, -10.063], [-1.539, -5.701, -10.064], [-4.573, -5.68, -10.037], [-1.487, -0.051, -9.972], [-6.073, -11.519, -9.017], [-6.1, -5.745, -9.026], [-3.05, -5.734, -9.019], [-9.068, -11.538, -8.994], [-6.094, -8.745, -8.967], [-3.057, -8.73, -8.945], [-6.066, -2.915, -8.834], [-3.023, -2.912, -8.82], [-4.577, -8.693, -7.88], [-7.611, -8.685, -7.88], [-4.55, -2.87, -7.796], [-1.502, -2.877, -7.791], [-3.034, -0.042, -7.045], [-6.087, -5.866, -7.054], [-3.049, -5.869, -7.053], [-6.059, -0.045, -7.038], [-4.572, -7.081, -7.034], [-7.605, -7.079, -7.026], [-1.508, -1.237, -6.996], [-4.542, -1.249, -6.965], [-4.559, -10.261, -6.903], [-7.591, -10.256, -6.899], [-4.56, -4.478, -6.877], [-1.519, -4.478, -6.871], [-3.036, -11.457, -5.062], [-6.072, -11.457, -5.062], [-6.078, -5.662, -5.067], [-3.042, -5.663, -5.07], [-3.038, -8.846, -4.931], [-6.076, -8.846, -4.931], [-6.076, -3.038, -4.931], [-3.038, -3.038, -4.931], [-7.596, -10.055, -4.864], [-4.557, -10.055, -4.864], [-4.557, -4.247, -4.864], [-1.519, -4.247, -4.864], [-6.076, -1.428, -4.054], [-3.038, -1.428, -4.054], [-6.076, -7.236, -4.054], [-3.038, -7.236, -4.054], [-4.557, -1.385, -3.02], [-1.519, -1.385, -3.02], [-4.557, -7.193, -3.02], [-7.596, -7.193, -3.02], [-7.596, -10.19, -2.931], [-4.557, -10.19, -2.931], [-4.557, -4.382, -2.931], [-1.519, -4.382, -2.931], [-6.076, -10.147, -1.897], [-3.038, -10.147, -1.897], [-3.038, -4.339, -1.897], [-6.076, -4.339, -1.897], [-4.557, -1.52, -1.087], [-1.519, -1.52, -1.087], [-4.557, -7.328, -1.087], [-7.596, -7.328, -1.087], [-3.038, -2.729, -1.02], [-6.076, -2.729, -1.02], [-3.038, -8.537, -1.02], [-6.076, -8.537, -1.02], [-3.038, -0.118, -0.913], [-6.076, -0.118, -0.913], [-3.038, -5.926, -0.913], [-6.076, -5.926, -0.913], [-4.557, -1.303, 0.913], [-1.519, -1.303, 0.913], [-4.557, -7.111, 0.913], [-7.596, -7.111, 0.913], [-7.596, -10.308, 1.02], [-4.557, -10.308, 1.02], [-4.557, -4.5, 1.02], [-1.519, -4.5, 1.02], [-6.076, -11.517, 1.087], [-3.038, -11.517, 1.087], [-3.038, -5.709, 1.087], [-6.076, -5.709, 1.087], [-4.557, -2.89, 1.897], [-1.519, -2.89, 1.897], [-4.557, -8.698, 1.897], [-7.596, -8.698, 1.897], [-3.038, -2.847, 2.931], [-6.076, -2.847, 2.931], [-3.038, -8.655, 2.931], [-6.076, -8.655, 2.931], [-3.038, -0.036, 3.02], [-6.076, -0.036, 3.02], [-3.038, -5.844, 3.02], [-6.076, -5.844, 3.02], [-4.557, -11.61, 4.054], [-7.596, -11.61, 4.054], [-1.519, -5.802, 4.054], [-4.557, -5.802, 4.054], [-3.038, -2.982, 4.864], [-6.076, -2.982, 4.864], [-3.038, -8.79, 4.864], [-6.076, -8.79, 4.864], [-1.519, -4.192, 4.931], [-4.557, -4.192, 4.931], [-7.596, -10.0, 4.931], [-4.557, -10.0, 4.931], [-1.522, -1.572, 5.059], [-4.557, -1.574, 5.058], [-7.598, -7.383, 5.066], [-4.552, -7.38, 5.071], [-6.072, -2.759, 6.879], [-3.027, -2.765, 6.89], [-6.08, -8.57, 6.903], [-3.046, -8.569, 6.907], [-6.065, -5.966, 6.981], [-3.053, -0.132, 6.985], [-6.092, -0.14, 7.005], [-3.021, -5.963, 7.029], [-4.565, -1.342, 7.014], [-1.535, -1.341, 7.019], [-7.585, -7.175, 7.041], [-4.55, -7.169, 7.052], [-6.054, -4.35, 7.823], [-2.986, -4.338, 7.864], [-3.06, -10.148, 7.885], [-6.118, -10.15, 7.88], [-4.543, -4.364, 8.889], [-4.59, -10.12, 8.929], [-1.456, -4.322, 8.932], [-4.557, -1.488, 8.947], [-7.629, -10.137, 8.952], [-1.539, -1.467, 8.968], [-7.58, -7.296, 9.003], [-4.562, -7.257, 9.041], [-6.078, -1.348, 9.92], [-3.057, -1.455, 9.998], [-3.016, -7.21, 10.014], [-6.085, -7.37, 10.052], [-4.398, -4.397, 10.753], [-3.019, -3.049, 10.887], [-4.681, -10.28, 10.845], [-1.526, -4.276, 10.863], [-3.088, -11.43, 10.926], [-2.935, -5.646, 10.981], [-5.983, -2.949, 10.973], [-7.61, -10.226, 10.932], [-6.119, -8.941, 10.999], [-6.147, -11.544, 11.031], [-3.052, -8.768, 11.08], [-6.115, -5.739, 11.101], [-4.572, -4.391, 12.702], [-5.651, -2.76, 12.831], [-1.416, -3.89, 12.933], [-4.58, -10.22, 12.909], [-3.292, -8.742, 12.947], [-7.929, -10.031, 13.032], [-5.962, -5.973, 13.035], [-4.534, -7.295, 13.159], [-2.805, -1.714, 13.785], [-3.025, -4.653, 13.85], [-5.209, -11.535, 14.153], [-2.284, -7.681, 14.362], [-7.683, -10.876, 14.477], [-1.286, -2.708, 14.821], [-4.139, -6.857, 15.128], [-4.412, -1.832, 15.206], [-5.378, -4.388, 15.444], [-7.358, -6.033, 15.436], [-4.528, -9.474, 15.578], [-8.325, -8.803, 16.12], [-0.222, 0.025, 16.368], [-6.037, -7.985, 16.467], [-3.233, -4.0, 16.747], [-6.328, -10.634, 16.886], [-2.298, -1.485, 16.924], [-3.002, -6.691, 17.363], [-6.333, -3.031, 17.449], [-5.273, -5.907, 17.754], [-4.309, -8.797, 18.189], [-1.466, -5.182, 18.189], [-4.307, -1.214, 18.497], [-8.316, -10.331, 18.57], [-7.302, -7.817, 18.759], [-4.513, -3.837, 19.036], [-1.25, -0.26, 19.069], [-2.253, -3.098, 19.483], [-3.244, -5.932, 19.888], [-6.064, -2.356, 19.961], [-6.287, -10.022, 20.213], [-5.273, -7.502, 20.354], [-6.293, -4.993, 20.46], [-3.023, -1.025, 20.746], [-3.242, -9.076, 20.794], [-5.286, -0.283, 21.202], [-4.283, -3.12, 21.622], [-4.512, -11.167, 21.661], [-7.314, -7.193, 21.94], [-2.258, -4.688, 22.056], [-1.246, -2.166, 22.201], [-7.536, -9.835, 22.466], [-4.284, -6.26, 22.53], [-5.276, -9.09, 22.928], [-3.256, -0.32, 23.328], [-3.002, -8.352, 23.348], [-6.3, -4.38, 23.629], [-5.289, -1.876, 23.855], [-3.217, -10.983, 23.906], [-6.08, -6.994, 24.207], [-3.225, -3.435, 24.238], [-2.264, -6.28, 24.653]]}, "structure_relaxed_in_r2scan": {"lattice_angstrom": [[-6.077, 0.0, 0.0], [-3.038, -11.616, 0.0], [-0.606, -4.911, 42.138]], "species": ["Ta", "Si", "Si", "Ta", "Ta", "Si", "Ta", "Ta", "Si", "Ta", "Ta", "Si", "Ta", "Ta", "Si", "O", "Ta", "O", "O", "O", "Ga", "O", "Ga", "O", "O", "O", "O", "O", "O", "O", "O", "O", "O", "Ga", "Ga", "Ga", "Ga", "Ga", "Ga", "Ga", "Ga", "O", "O", "O", "O", "O", "O", "O", "O", "Ga", "Ga", "Ga", "Ga", "Ga", "Ga", "Ga", "Ga", "O", "O", "O", "O", "O", "O", "O", "O", "O", "O", "O", "O", "O", "O", "O", "O", "Ga", "Ga", "Ga", "Ga", "Ga", "Ga", "Ga", "Ga", "O", "O", "O", "O", "O", "O", "O", "O", "Ga", "Ga", "Ga", "Ga", "Ga", "Ga", "Ga", "Ga", "O", "O", "O", "O", "O", "O", "O", "O", "O", "O", "O", "O", "O", "O", "O", "O", "Ga", "Ga", "Ga", "Ga", "Ga", "Ga", "Ga", "Ga", "O", "O", "O", "O", "O", "O", "O", "O", "Ga", "Ga", "Ga", "Ga", "Ga", "Ga", "Ga", "Ga", "O", "O", "O", "O", "O", "O", "O", "O", "O", "O", "O", "O", "O", "O", "O", "O", "Ga", "Ga", "Ga", "Ga", "Ga", "Ga", "Ga", "Ga", "O", "O", "O", "O", "O", "O", "O", "O", "Ga", "Ga", "Ga", "Ga", "Ga", "O", "Ga", "Ga", "O", "O", "O", "Ga", "O", "O", "O", "O", "O", "Ga", "O", "O", "Ga", "O", "Ga", "O", "O", "Ga", "Ta", "O", "Si", "Ta", "Ta", "Ta", "Si", "Ta", "Si", "Ta", "Ta", "Si", "Ta", "Ta", "Si", "Si", "Ta", "Ta", "Ta", "Si", "Ta", "Si", "Ta", "Si", "Ta", "Ta", "Ta", "Si", "Ta", "Si", "Ta", "Si", "Ta", "Ta", "Ta", "Si", "Ta", "Si", "Ta", "Si", "Ta", "Ta", "Ta", "Si", "Ta", "Si", "Ta", "Si", "Ta", "Ta"], "cartesian_positions_angstrom": [[-6.744, -4.184, -17.049], [-4.017, -0.654, -16.961], [-4.674, -5.761, -16.677], [-3.723, -8.268, -16.664], [-3.744, -3.299, -16.512], [-3.893, -10.971, -16.127], [-6.696, -7.335, -16.055], [-7.725, -10.102, -15.805], [-5.44, -9.475, -15.192], [-5.781, -1.444, -15.011], [-2.514, -5.629, -14.913], [-1.814, -2.99, -14.921], [-2.761, -0.458, -14.769], [-5.5, -4.368, -14.403], [-2.515, -8.239, -14.371], [-6.575, -6.158, -14.087], [-4.923, -7.417, -13.719], [-5.429, -2.754, -13.461], [-4.091, -5.579, -13.522], [-3.079, -11.667, -13.066], [-7.597, -10.586, -13.125], [-3.308, -8.61, -12.855], [-4.486, -10.444, -12.832], [-2.932, -0.085, -12.828], [-5.948, -8.717, -12.689], [-7.638, -10.036, -11.147], [-1.51, -4.134, -11.002], [-4.49, -10.046, -10.963], [-4.546, -4.116, -10.95], [-7.645, -7.353, -10.881], [-4.596, -7.3, -10.946], [-4.52, -1.629, -10.872], [-1.497, -1.649, -10.864], [-3.064, -8.551, -10.844], [-6.139, -8.552, -10.826], [-6.045, -2.853, -10.767], [-3.02, -2.872, -10.698], [-7.582, -11.597, -10.069], [-1.535, -5.707, -10.032], [-4.567, -5.697, -10.01], [-1.492, -0.04, -9.979], [-6.078, -11.533, -8.996], [-6.094, -5.739, -8.981], [-3.046, -5.724, -8.974], [-9.073, -11.547, -8.979], [-6.096, -8.74, -8.925], [-3.054, -8.725, -8.92], [-6.062, -2.91, -8.824], [-3.021, -2.909, -8.794], [-4.573, -8.689, -7.879], [-7.615, -8.681, -7.873], [-4.551, -2.867, -7.796], [-1.494, -2.873, -7.793], [-3.034, -0.046, -7.048], [-6.084, -5.87, -7.044], [-3.046, -5.871, -7.043], [-6.06, -0.047, -7.042], [-4.568, -7.085, -6.996], [-7.604, -7.083, -6.983], [-1.507, -1.242, -6.962], [-4.545, -1.252, -6.933], [-4.559, -10.263, -6.883], [-7.594, -10.26, -6.877], [-4.56, -4.475, -6.852], [-1.516, -4.476, -6.848], [-3.036, -11.45, -5.038], [-6.072, -11.451, -5.038], [-6.077, -5.654, -5.038], [-3.04, -5.654, -5.04], [-3.038, -8.846, -4.931], [-6.076, -8.846, -4.931], [-6.076, -3.038, -4.931], [-3.038, -3.038, -4.931], [-7.596, -10.055, -4.864], [-4.557, -10.055, -4.864], [-4.557, -4.247, -4.864], [-1.519, -4.247, -4.864], [-6.076, -1.428, -4.054], [-3.038, -1.428, -4.054], [-6.076, -7.236, -4.054], [-3.038, -7.236, -4.054], [-4.557, -1.385, -3.02], [-1.519, -1.385, -3.02], [-4.557, -7.193, -3.02], [-7.596, -7.193, -3.02], [-7.596, -10.19, -2.931], [-4.557, -10.19, -2.931], [-4.557, -4.382, -2.931], [-1.519, -4.382, -2.931], [-6.076, -10.147, -1.897], [-3.038, -10.147, -1.897], [-3.038, -4.339, -1.897], [-6.076, -4.339, -1.897], [-4.557, -1.52, -1.087], [-1.519, -1.52, -1.087], [-4.557, -7.328, -1.087], [-7.596, -7.328, -1.087], [-3.038, -2.729, -1.02], [-6.076, -2.729, -1.02], [-3.038, -8.537, -1.02], [-6.076, -8.537, -1.02], [-3.038, -0.118, -0.913], [-6.076, -0.118, -0.913], [-3.038, -5.926, -0.913], [-6.076, -5.926, -0.913], [-4.557, -1.303, 0.913], [-1.519, -1.303, 0.913], [-4.557, -7.111, 0.913], [-7.596, -7.111, 0.913], [-7.596, -10.308, 1.02], [-4.557, -10.308, 1.02], [-4.557, -4.5, 1.02], [-1.519, -4.5, 1.02], [-6.076, -11.517, 1.087], [-3.038, -11.517, 1.087], [-3.038, -5.709, 1.087], [-6.076, -5.709, 1.087], [-4.557, -2.89, 1.897], [-1.519, -2.89, 1.897], [-4.557, -8.698, 1.897], [-7.596, -8.698, 1.897], [-3.038, -2.847, 2.931], [-6.076, -2.847, 2.931], [-3.038, -8.655, 2.931], [-6.076, -8.655, 2.931], [-3.038, -0.036, 3.02], [-6.076, -0.036, 3.02], [-3.038, -5.844, 3.02], [-6.076, -5.844, 3.02], [-4.557, -11.61, 4.054], [-7.596, -11.61, 4.054], [-1.519, -5.802, 4.054], [-4.557, -5.802, 4.054], [-3.038, -2.982, 4.864], [-6.076, -2.982, 4.864], [-3.038, -8.79, 4.864], [-6.076, -8.79, 4.864], [-1.519, -4.192, 4.931], [-4.557, -4.192, 4.931], [-7.596, -10.0, 4.931], [-4.557, -10.0, 4.931], [-1.519, -1.579, 5.031], [-4.554, -1.58, 5.03], [-7.594, -7.391, 5.038], [-4.549, -7.388, 5.042], [-6.067, -2.754, 6.851], [-3.022, -2.761, 6.863], [-6.076, -8.572, 6.879], [-3.044, -8.57, 6.884], [-6.055, -5.965, 6.946], [-3.048, -0.122, 6.948], [-6.09, -0.129, 6.955], [-3.01, -5.958, 6.986], [-4.561, -1.332, 7.003], [-1.53, -1.334, 7.013], [-7.577, -7.174, 7.036], [-4.539, -7.168, 7.051], [-6.04, -4.351, 7.811], [-2.971, -4.34, 7.859], [-3.063, -10.154, 7.888], [-6.12, -10.152, 7.887], [-4.527, -4.369, 8.853], [-4.592, -10.123, 8.916], [-1.441, -4.312, 8.897], [-4.553, -1.469, 8.91], [-7.632, -10.134, 8.933], [-1.528, -1.45, 8.938], [-7.569, -7.294, 8.971], [-4.542, -7.264, 9.014], [-6.067, -1.356, 9.912], [-3.053, -1.443, 9.97], [-2.998, -7.22, 10.01], [-6.072, -7.35, 10.032], [-4.397, -4.406, 10.742], [-3.014, -3.05, 10.809], [-4.68, -10.271, 10.866], [-1.503, -4.243, 10.86], [-3.083, -11.425, 10.878], [-2.905, -5.63, 10.918], [-5.953, -2.955, 10.925], [-7.615, -10.221, 10.958], [-6.126, -8.929, 10.957], [-6.153, -11.532, 10.991], [-3.042, -8.769, 11.069], [-6.081, -5.716, 11.038], [-4.55, -4.397, 12.667], [-5.619, -2.782, 12.835], [-1.38, -3.759, 12.863], [-4.584, -10.223, 12.863], [-3.297, -8.742, 12.958], [-7.945, -10.065, 13.033], [-6.03, -6.02, 13.024], [-4.512, -7.267, 13.142], [-2.781, -1.692, 13.775], [-2.999, -4.692, 13.79], [-5.228, -11.512, 14.168], [-2.353, -7.714, 14.377], [-7.731, -10.911, 14.483], [-1.348, -2.738, 14.822], [-4.209, -6.893, 15.134], [-4.415, -1.815, 15.187], [-5.411, -4.412, 15.431], [-7.423, -6.069, 15.377], [-4.6, -9.466, 15.625], [-8.371, -8.821, 16.149], [-0.282, 0.019, 16.37], [-6.107, -7.969, 16.491], [-3.256, -4.022, 16.739], [-6.393, -10.646, 16.882], [-2.333, -1.487, 16.921], [-3.027, -6.704, 17.36], [-6.345, -3.05, 17.431], [-5.302, -5.931, 17.792], [-4.351, -8.812, 18.22], [-1.493, -5.193, 18.202], [-4.339, -1.222, 18.516], [-8.346, -10.346, 18.596], [-7.356, -7.848, 18.795], [-4.53, -3.863, 19.039], [-1.288, -0.268, 19.081], [-2.282, -3.116, 19.497], [-3.266, -5.966, 19.924], [-6.099, -2.368, 19.977], [-6.314, -10.025, 20.255], [-5.312, -7.517, 20.393], [-6.32, -5.017, 20.498], [-3.055, -1.05, 20.766], [-3.275, -9.098, 20.83], [-5.316, -0.296, 21.223], [-4.33, -3.138, 21.654], [-4.545, -11.186, 21.696], [-7.369, -7.206, 21.962], [-2.291, -4.704, 22.099], [-1.285, -2.203, 22.232], [-7.578, -9.85, 22.508], [-4.329, -6.259, 22.569], [-5.32, -9.12, 22.98], [-3.296, -0.352, 23.36], [-3.063, -8.36, 23.423], [-6.326, -4.395, 23.667], [-5.314, -1.911, 23.891], [-3.256, -11.013, 23.943], [-6.124, -7.024, 24.246], [-3.253, -3.477, 24.307], [-2.306, -6.283, 24.682]]}}, {"contact_face": "(103)", "contact_strains_percent": [1.5, -6.9], "area_angstrom2": 70.6, "formula": "Ga71O110Si25Ta41", "electron_barrier_eV": 0.29, "hole_barrier_eV": 3.89, "interface_energy_J_per_m2": 1.39, "k_mesh": [4, 2, 1], "largest_force_eV_per_angstrom": 0.117, "relaxation_settled": true, "thickest_mixed_layer_angstrom": 0.9, "contact_atoms": 66, "contact_atoms_over_3.6_angstrom_from_the_semiconductors": 44, "structure_from_the_learned_potential": {"lattice_angstrom": [[-6.077, 0.0, 0.0], [-3.038, -11.616, 0.0], [1.332, -2.168, 42.958]], "species": ["Ta", "Si", "Ta", "Ta", "Si", "Ta", "Ta", "Ta", "Si", "Si", "Ta", "Si", "Ta", "Ta", "Ga", "Si", "O", "Ta", "O", "Ga", "O", "Ga", "O", "O", "Ga", "O", "O", "Ga", "O", "O", "O", "O", "O", "O", "O", "Ga", "Ga", "Ga", "Ga", "Ga", "Ga", "Ga", "O", "O", "O", "O", "O", "O", "O", "O", "Ga", "Ga", "Ga", "Ga", "Ga", "Ga", "Ga", "Ga", "O", "O", "O", "O", "O", "O", "O", "O", "O", "O", "O", "O", "O", "O", "O", "O", "Ga", "Ga", "Ga", "Ga", "Ga", "Ga", "Ga", "Ga", "O", "O", "O", "O", "O", "O", "O", "O", "Ga", "Ga", "Ga", "Ga", "Ga", "Ga", "Ga", "Ga", "O", "O", "O", "O", "O", "O", "O", "O", "O", "O", "O", "O", "O", "O", "O", "O", "Ga", "Ga", "Ga", "Ga", "Ga", "Ga", "Ga", "Ga", "O", "O", "O", "O", "O", "O", "O", "O", "Ga", "Ga", "Ga", "Ga", "Ga", "Ga", "Ga", "Ga", "O", "O", "O", "O", "O", "O", "O", "O", "O", "O", "O", "O", "O", "O", "O", "O", "Ga", "Ga", "Ga", "Ga", "Ga", "Ga", "Ga", "Ga", "O", "O", "O", "O", "O", "O", "O", "O", "Ga", "Ga", "Ga", "Ga", "Ga", "O", "O", "Ga", "Ga", "Ga", "O", "O", "O", "O", "O", "O", "O", "Ga", "O", "Ga", "O", "Ga", "O", "O", "O", "O", "O", "Si", "Ta", "Si", "Ta", "Ta", "Si", "Ta", "Ta", "Si", "Ta", "Ta", "Ta", "Si", "Si", "Ta", "Ta", "Ta", "Si", "Ta", "Si", "Ta", "Si", "Ta", "Ta", "Ta", "Si", "Ta", "Si", "Ta", "Si", "Ta", "Ta", "Ta", "Si", "Ta", "Si", "Ta", "Si", "Ta", "Ta", "Ta", "Si", "Ta", "Si", "Ta", "Si", "Ta", "Ta", "Ta", "Si"], "cartesian_positions_angstrom": [[-2.868, -10.35, -17.531], [-4.916, -1.237, -17.361], [-5.899, -3.735, -17.425], [-5.973, -11.21, -16.967], [-2.64, -7.802, -16.852], [-5.032, -8.443, -16.606], [-3.959, -5.665, -16.104], [-1.015, -1.52, -16.017], [-1.949, -4.122, -15.922], [-7.224, -9.331, -15.697], [-6.843, -6.526, -15.586], [-4.154, -10.355, -15.32], [-3.727, -2.466, -15.002], [-8.113, -11.616, -14.767], [-6.038, -3.768, -14.733], [-2.562, -0.349, -14.298], [-3.797, -5.998, -13.903], [-4.721, -7.702, -13.827], [-6.378, -6.698, -13.735], [-7.632, -9.624, -13.071], [-3.291, -3.043, -13.109], [-4.549, -4.451, -13.043], [-8.682, -11.352, -12.906], [-3.203, -8.684, -12.802], [-4.404, -10.584, -12.715], [-5.86, -8.967, -12.732], [-4.635, -4.308, -11.171], [-2.986, -2.78, -11.044], [-1.482, -4.082, -11.075], [-7.56, -9.918, -11.053], [-1.497, -1.514, -11.032], [-4.588, -1.661, -10.985], [-4.475, -10.099, -10.909], [-4.581, -7.358, -10.939], [-7.59, -7.334, -10.914], [-3.032, -8.521, -10.769], [-6.09, -8.567, -10.756], [-6.128, -2.799, -10.736], [-7.609, -11.596, -10.141], [-1.519, -5.671, -10.092], [-4.573, -5.781, -9.966], [-1.515, -0.05, -9.874], [-6.142, -11.562, -9.022], [-3.025, -5.705, -9.031], [-3.042, -2.914, -9.012], [-6.105, -5.694, -9.009], [-9.049, -11.593, -8.998], [-3.036, -8.728, -8.888], [-6.073, -2.922, -8.879], [-6.062, -8.735, -8.88], [-1.561, -2.897, -7.884], [-4.516, -2.871, -7.879], [-7.59, -8.684, -7.835], [-4.547, -8.691, -7.818], [-3.034, -5.849, -7.046], [-3.056, -0.057, -7.039], [-6.083, -5.846, -7.045], [-6.058, -0.08, -7.033], [-1.531, -1.256, -7.078], [-4.557, -7.048, -7.036], [-7.595, -7.062, -7.008], [-4.544, -1.288, -6.974], [-4.546, -4.455, -6.907], [-4.554, -10.29, -6.9], [-1.532, -4.458, -6.897], [-7.595, -10.274, -6.883], [-3.043, -11.469, -5.071], [-6.07, -11.464, -5.066], [-6.075, -5.655, -5.073], [-3.04, -5.657, -5.068], [-3.038, -8.846, -4.931], [-6.076, -8.846, -4.931], [-6.076, -3.038, -4.931], [-3.038, -3.038, -4.931], [-7.596, -10.055, -4.864], [-4.557, -10.055, -4.864], [-4.557, -4.247, -4.864], [-1.519, -4.247, -4.864], [-6.076, -1.428, -4.054], [-3.038, -1.428, -4.054], [-6.076, -7.236, -4.054], [-3.038, -7.236, -4.054], [-4.557, -1.385, -3.02], [-1.519, -1.385, -3.02], [-4.557, -7.193, -3.02], [-7.596, -7.193, -3.02], [-7.596, -10.19, -2.931], [-4.557, -10.19, -2.931], [-4.557, -4.382, -2.931], [-1.519, -4.382, -2.931], [-6.076, -10.147, -1.897], [-3.038, -10.147, -1.897], [-3.038, -4.339, -1.897], [-6.076, -4.339, -1.897], [-4.557, -1.52, -1.087], [-1.519, -1.52, -1.087], [-4.557, -7.328, -1.087], [-7.596, -7.328, -1.087], [-3.038, -2.729, -1.02], [-6.076, -2.729, -1.02], [-3.038, -8.537, -1.02], [-6.076, -8.537, -1.02], [-3.038, -0.118, -0.913], [-6.076, -0.118, -0.913], [-3.038, -5.926, -0.913], [-6.076, -5.926, -0.913], [-4.557, -1.303, 0.913], [-1.519, -1.303, 0.913], [-4.557, -7.111, 0.913], [-7.596, -7.111, 0.913], [-7.596, -10.308, 1.02], [-4.557, -10.308, 1.02], [-4.557, -4.5, 1.02], [-1.519, -4.5, 1.02], [-6.076, -11.517, 1.087], [-3.038, -11.517, 1.087], [-3.038, -5.709, 1.087], [-6.076, -5.709, 1.087], [-4.557, -2.89, 1.897], [-1.519, -2.89, 1.897], [-4.557, -8.698, 1.897], [-7.596, -8.698, 1.897], [-3.038, -2.847, 2.931], [-6.076, -2.847, 2.931], [-3.038, -8.655, 2.931], [-6.076, -8.655, 2.931], [-3.038, -0.036, 3.02], [-6.076, -0.036, 3.02], [-3.038, -5.844, 3.02], [-6.076, -5.844, 3.02], [-4.557, -11.61, 4.054], [-7.596, -11.61, 4.054], [-1.519, -5.802, 4.054], [-4.557, -5.802, 4.054], [-3.038, -2.982, 4.864], [-6.076, -2.982, 4.864], [-3.038, -8.79, 4.864], [-6.076, -8.79, 4.864], [-1.519, -4.192, 4.931], [-4.557, -4.192, 4.931], [-7.596, -10.0, 4.931], [-4.557, -10.0, 4.931], [-1.523, -1.574, 5.053], [-4.557, -1.571, 5.056], [-7.591, -7.381, 5.078], [-4.557, -7.38, 5.075], [-6.082, -2.77, 6.873], [-3.038, -2.766, 6.881], [-3.044, -8.569, 6.909], [-6.064, -8.564, 6.915], [-6.093, -0.137, 6.975], [-3.036, -0.155, 7.03], [-3.034, -5.976, 7.024], [-6.069, -5.974, 7.047], [-4.575, -1.349, 7.0], [-1.517, -1.365, 7.009], [-7.592, -7.173, 7.067], [-4.55, -7.174, 7.073], [-3.053, -10.156, 7.861], [-6.063, -10.148, 7.865], [-3.03, -4.349, 7.847], [-6.075, -4.34, 7.865], [-7.599, -10.106, 8.89], [-4.604, -1.517, 8.921], [-4.556, -10.108, 8.959], [-4.543, -4.331, 8.908], [-1.505, -1.513, 8.956], [-1.524, -4.307, 8.923], [-7.592, -7.271, 9.053], [-4.532, -7.296, 9.095], [-3.066, -1.431, 9.851], [-6.08, -1.549, 10.004], [-6.074, -7.255, 10.079], [-3.008, -7.19, 10.111], [-7.604, -10.315, 10.772], [-6.112, -11.525, 10.867], [-9.086, -11.536, 10.885], [-4.557, -10.414, 10.854], [-4.602, -4.42, 10.825], [-1.446, -4.392, 10.855], [-6.06, -3.121, 10.955], [-3.135, -2.905, 11.022], [-3.011, -5.537, 11.027], [-6.173, -8.865, 11.069], [-6.07, -5.673, 11.057], [-2.911, -8.814, 11.11], [-4.55, -10.123, 12.758], [-3.174, -2.578, 12.852], [-7.542, -10.356, 12.993], [-6.047, -8.95, 12.966], [-1.588, -3.522, 13.091], [-3.053, -8.926, 13.013], [-4.602, -7.566, 13.235], [-4.365, -3.913, 13.284], [-7.558, -7.909, 13.611], [-2.996, -1.008, 13.822], [-5.76, -1.326, 14.543], [-1.432, -3.622, 14.708], [-7.546, -11.433, 14.678], [-4.423, -4.418, 14.864], [-4.649, -7.284, 15.124], [-1.539, -0.748, 15.322], [-3.552, -9.774, 15.44], [-7.616, -8.074, 15.624], [-6.464, -5.283, 16.167], [-2.838, -5.953, 16.327], [-5.609, -2.501, 16.388], [-5.655, -10.067, 16.767], [-2.69, -3.411, 16.922], [-3.59, -0.924, 16.991], [-5.837, -7.412, 17.374], [-8.622, -10.977, 17.457], [-3.565, -8.142, 17.766], [-4.551, -5.31, 18.201], [-7.388, -8.88, 18.242], [-1.535, -1.243, 18.499], [-6.66, -3.764, 18.524], [-7.655, -6.26, 18.713], [-4.375, -10.224, 19.044], [-4.613, -2.212, 19.089], [-6.628, -10.978, 19.506], [-5.623, -8.128, 19.916], [-5.86, -0.098, 19.97], [-2.582, -4.05, 20.214], [-3.586, -6.57, 20.354], [-2.585, -9.086, 20.477], [-2.822, -1.432, 20.755], [-5.635, -5.0, 20.786], [-6.633, -2.165, 21.22], [-4.599, -10.948, 21.641], [-4.363, -2.912, 21.655], [-7.633, -6.885, 21.942], [-6.633, -9.39, 22.09], [-4.598, -0.286, 22.216], [-1.333, -4.232, 22.467], [-4.589, -7.829, 22.536], [-3.595, -4.997, 22.902], [-2.602, -2.138, 23.35], [-5.873, -5.734, 23.35], [-8.64, -9.698, 23.719], [-0.557, -0.578, 23.841], [-5.62, -3.095, 23.895], [-2.799, -7.067, 24.198], [-5.667, -10.649, 24.261], [-6.642, -7.813, 24.694], [-1.567, -4.914, 25.017], [-4.368, -8.539, 25.071]]}, "structure_relaxed_in_r2scan": {"lattice_angstrom": [[-6.077, 0.0, 0.0], [-3.038, -11.616, 0.0], [1.395, -2.151, 42.906]], "species": ["Ta", "Si", "Ta", "Ta", "Si", "Ta", "Ta", "Ta", "Si", "Si", "Ta", "Si", "Ta", "Ta", "Ga", "Si", "O", "Ta", "O", "Ga", "O", "Ga", "O", "O", "Ga", "O", "O", "Ga", "O", "O", "O", "O", "O", "O", "O", "Ga", "Ga", "Ga", "Ga", "Ga", "Ga", "Ga", "O", "O", "O", "O", "O", "O", "O", "O", "Ga", "Ga", "Ga", "Ga", "Ga", "Ga", "Ga", "Ga", "O", "O", "O", "O", "O", "O", "O", "O", "O", "O", "O", "O", "O", "O", "O", "O", "Ga", "Ga", "Ga", "Ga", "Ga", "Ga", "Ga", "Ga", "O", "O", "O", "O", "O", "O", "O", "O", "Ga", "Ga", "Ga", "Ga", "Ga", "Ga", "Ga", "Ga", "O", "O", "O", "O", "O", "O", "O", "O", "O", "O", "O", "O", "O", "O", "O", "O", "Ga", "Ga", "Ga", "Ga", "Ga", "Ga", "Ga", "Ga", "O", "O", "O", "O", "O", "O", "O", "O", "Ga", "Ga", "Ga", "Ga", "Ga", "Ga", "Ga", "Ga", "O", "O", "O", "O", "O", "O", "O", "O", "O", "O", "O", "O", "O", "O", "O", "O", "Ga", "Ga", "Ga", "Ga", "Ga", "Ga", "Ga", "Ga", "O", "O", "O", "O", "O", "O", "O", "O", "Ga", "Ga", "Ga", "Ga", "Ga", "O", "O", "Ga", "Ga", "Ga", "O", "O", "O", "O", "O", "O", "O", "Ga", "O", "Ga", "O", "Ga", "O", "O", "O", "O", "O", "Si", "Ta", "Si", "Ta", "Ta", "Si", "Ta", "Ta", "Si", "Ta", "Ta", "Ta", "Si", "Si", "Ta", "Ta", "Ta", "Si", "Ta", "Si", "Ta", "Si", "Ta", "Ta", "Ta", "Si", "Ta", "Si", "Ta", "Si", "Ta", "Ta", "Ta", "Si", "Ta", "Si", "Ta", "Si", "Ta", "Ta", "Ta", "Si", "Ta", "Si", "Ta", "Si", "Ta", "Ta", "Ta", "Si"], "cartesian_positions_angstrom": [[-2.871, -10.332, -17.565], [-4.93, -1.229, -17.371], [-5.921, -3.732, -17.41], [-5.998, -11.204, -16.948], [-2.652, -7.758, -16.807], [-5.022, -8.403, -16.507], [-3.966, -5.6, -16.092], [-1.012, -1.501, -16.02], [-1.944, -4.091, -15.864], [-7.272, -9.301, -15.68], [-6.84, -6.479, -15.564], [-4.154, -10.393, -15.338], [-3.716, -2.389, -15.06], [-8.122, -11.639, -14.716], [-6.026, -3.695, -14.694], [-2.56, -0.308, -14.257], [-3.75, -6.021, -13.841], [-4.754, -7.662, -13.796], [-6.375, -6.646, -13.694], [-7.631, -9.618, -13.108], [-3.258, -3.048, -13.068], [-4.493, -4.439, -13.068], [-8.679, -11.359, -12.844], [-3.232, -8.732, -12.742], [-4.376, -10.543, -12.697], [-5.9, -8.933, -12.676], [-4.646, -4.301, -11.143], [-2.967, -2.775, -11.136], [-1.484, -4.093, -11.012], [-7.573, -9.919, -10.97], [-1.473, -1.54, -10.988], [-4.57, -1.668, -10.927], [-4.494, -10.087, -10.848], [-4.583, -7.369, -10.866], [-7.6, -7.343, -10.847], [-3.035, -8.548, -10.758], [-6.096, -8.586, -10.745], [-6.102, -2.832, -10.731], [-7.61, -11.602, -10.124], [-1.53, -5.678, -10.061], [-4.581, -5.768, -9.964], [-1.517, -0.06, -9.878], [-6.136, -11.578, -8.987], [-3.041, -5.708, -8.989], [-3.035, -2.907, -8.969], [-6.107, -5.699, -8.97], [-9.058, -11.602, -8.966], [-3.041, -8.718, -8.846], [-6.065, -2.917, -8.852], [-6.067, -8.723, -8.84], [-1.555, -2.894, -7.884], [-4.507, -2.866, -7.876], [-7.595, -8.68, -7.823], [-4.552, -8.684, -7.808], [-3.039, -5.851, -7.042], [-3.052, -0.065, -7.039], [-6.085, -5.85, -7.039], [-6.059, -0.086, -7.031], [-1.526, -1.268, -7.016], [-4.561, -7.056, -6.974], [-7.601, -7.066, -6.959], [-4.545, -1.289, -6.93], [-4.55, -4.454, -6.872], [-4.555, -10.287, -6.867], [-1.529, -4.459, -6.865], [-7.596, -10.277, -6.855], [-3.041, -11.46, -5.039], [-6.072, -11.456, -5.035], [-6.077, -5.646, -5.038], [-3.04, -5.648, -5.034], [-3.038, -8.846, -4.931], [-6.076, -8.846, -4.931], [-6.076, -3.038, -4.931], [-3.038, -3.038, -4.931], [-7.596, -10.055, -4.864], [-4.557, -10.055, -4.864], [-4.557, -4.247, -4.864], [-1.519, -4.247, -4.864], [-6.076, -1.428, -4.054], [-3.038, -1.428, -4.054], [-6.076, -7.236, -4.054], [-3.038, -7.236, -4.054], [-4.557, -1.385, -3.02], [-1.519, -1.385, -3.02], [-4.557, -7.193, -3.02], [-7.596, -7.193, -3.02], [-7.596, -10.19, -2.931], [-4.557, -10.19, -2.931], [-4.557, -4.382, -2.931], [-1.519, -4.382, -2.931], [-6.076, -10.147, -1.897], [-3.038, -10.147, -1.897], [-3.038, -4.339, -1.897], [-6.076, -4.339, -1.897], [-4.557, -1.52, -1.087], [-1.519, -1.52, -1.087], [-4.557, -7.328, -1.087], [-7.596, -7.328, -1.087], [-3.038, -2.729, -1.02], [-6.076, -2.729, -1.02], [-3.038, -8.537, -1.02], [-6.076, -8.537, -1.02], [-3.038, -0.118, -0.913], [-6.076, -0.118, -0.913], [-3.038, -5.926, -0.913], [-6.076, -5.926, -0.913], [-4.557, -1.303, 0.913], [-1.519, -1.303, 0.913], [-4.557, -7.111, 0.913], [-7.596, -7.111, 0.913], [-7.596, -10.308, 1.02], [-4.557, -10.308, 1.02], [-4.557, -4.5, 1.02], [-1.519, -4.5, 1.02], [-6.076, -11.517, 1.087], [-3.038, -11.517, 1.087], [-3.038, -5.709, 1.087], [-6.076, -5.709, 1.087], [-4.557, -2.89, 1.897], [-1.519, -2.89, 1.897], [-4.557, -8.698, 1.897], [-7.596, -8.698, 1.897], [-3.038, -2.847, 2.931], [-6.076, -2.847, 2.931], [-3.038, -8.655, 2.931], [-6.076, -8.655, 2.931], [-3.038, -0.036, 3.02], [-6.076, -0.036, 3.02], [-3.038, -5.844, 3.02], [-6.076, -5.844, 3.02], [-4.557, -11.61, 4.054], [-7.596, -11.61, 4.054], [-1.519, -5.802, 4.054], [-4.557, -5.802, 4.054], [-3.038, -2.982, 4.864], [-6.076, -2.982, 4.864], [-3.038, -8.79, 4.864], [-6.076, -8.79, 4.864], [-1.519, -4.192, 4.931], [-4.557, -4.192, 4.931], [-7.596, -10.0, 4.931], [-4.557, -10.0, 4.931], [-1.525, -1.583, 5.023], [-4.56, -1.582, 5.025], [-7.594, -7.386, 5.05], [-4.56, -7.384, 5.05], [-6.088, -2.774, 6.853], [-3.043, -2.771, 6.858], [-3.045, -8.563, 6.881], [-6.072, -8.561, 6.886], [-6.096, -0.134, 6.924], [-3.041, -0.147, 6.964], [-3.041, -5.965, 7.001], [-6.078, -5.958, 7.019], [-4.577, -1.349, 6.986], [-1.522, -1.364, 6.998], [-7.596, -7.164, 7.071], [-4.558, -7.166, 7.081], [-3.049, -10.161, 7.847], [-6.073, -10.154, 7.852], [-3.042, -4.35, 7.876], [-6.091, -4.338, 7.897], [-7.601, -10.113, 8.861], [-4.606, -1.511, 8.875], [-4.558, -10.106, 8.902], [-4.556, -4.336, 8.913], [-1.515, -1.514, 8.912], [-1.54, -4.308, 8.936], [-7.595, -7.259, 9.027], [-4.545, -7.284, 9.064], [-3.074, -1.433, 9.828], [-6.084, -1.544, 9.966], [-6.082, -7.255, 10.08], [-3.018, -7.196, 10.095], [-7.598, -10.313, 10.785], [-6.097, -11.508, 10.781], [-9.093, -11.529, 10.807], [-4.553, -10.379, 10.82], [-4.612, -4.407, 10.877], [-1.457, -4.388, 10.926], [-6.07, -3.104, 10.906], [-3.188, -2.882, 10.987], [-3.025, -5.544, 10.984], [-6.159, -8.868, 11.029], [-6.079, -5.666, 11.028], [-2.936, -8.834, 11.036], [-4.547, -10.137, 12.699], [-3.198, -2.588, 12.835], [-7.55, -10.377, 12.868], [-6.03, -8.962, 12.976], [-1.644, -3.658, 12.895], [-3.047, -8.933, 12.979], [-4.56, -7.577, 13.131], [-4.409, -3.926, 13.174], [-7.557, -7.918, 13.503], [-2.973, -1.011, 13.735], [-5.766, -1.414, 14.473], [-1.487, -4.057, 14.471], [-7.631, -11.438, 14.585], [-4.408, -4.384, 14.811], [-4.618, -7.246, 15.018], [-1.556, -0.623, 15.179], [-3.527, -9.786, 15.354], [-7.57, -8.079, 15.543], [-6.414, -5.271, 16.116], [-2.78, -5.939, 16.218], [-5.632, -2.464, 16.294], [-5.642, -10.065, 16.668], [-2.632, -3.387, 16.755], [-3.575, -0.919, 16.9], [-5.786, -7.393, 17.31], [-8.587, -10.958, 17.382], [-3.52, -8.122, 17.695], [-4.459, -5.263, 18.13], [-7.345, -8.876, 18.18], [-1.497, -1.25, 18.389], [-6.616, -3.779, 18.44], [-7.603, -6.267, 18.668], [-4.349, -10.201, 18.956], [-4.566, -2.218, 19.005], [-6.59, -10.973, 19.43], [-5.592, -8.119, 19.876], [-5.83, -0.096, 19.9], [-2.524, -4.046, 20.138], [-3.542, -6.555, 20.295], [-2.556, -9.073, 20.432], [-2.763, -1.412, 20.68], [-5.589, -4.991, 20.719], [-6.582, -2.14, 21.185], [-4.554, -10.928, 21.599], [-4.311, -2.903, 21.591], [-7.585, -6.867, 21.893], [-6.597, -9.37, 22.06], [-4.552, -0.262, 22.147], [-1.282, -4.212, 22.408], [-4.537, -7.824, 22.479], [-3.54, -4.98, 22.841], [-2.556, -2.123, 23.303], [-5.811, -5.72, 23.308], [-8.606, -9.68, 23.686], [-0.514, -0.553, 23.797], [-5.575, -3.059, 23.838], [-2.752, -7.041, 24.158], [-5.619, -10.62, 24.222], [-6.586, -7.786, 24.652], [-1.505, -4.908, 24.971], [-4.314, -8.533, 25.058]]}}, {"contact_face": "(100)", "contact_strains_percent": [-2.1, -6.9], "area_angstrom2": 70.6, "formula": "Ga65O100Si26Ta44", "electron_barrier_eV": 0.65, "hole_barrier_eV": 3.54, "interface_energy_J_per_m2": 1.46, "rough_electron_barriers_at_the_semiconductors_upper_and_lower_faces_from_the_field_in_its_middle_eV": [0.79, 0.51], "depth_of_the_deepest_atom_whose_bonding_differs_from_the_bulks_angstrom": 4.0, "k_mesh": [4, 2, 1], "largest_force_eV_per_angstrom": 0.063, "relaxation_settled": true, "thickest_mixed_layer_angstrom": 1.3, "contact_atoms": 70, "contact_atoms_over_3.6_angstrom_from_the_semiconductors": 42, "structure_from_the_learned_potential": {"lattice_angstrom": [[6.077, 0.0, 0.0], [0.0, 11.616, 0.0], [-2.005, -1.967, 40.762]], "species": ["Si", "Si", "Ta", "Ta", "Ta", "Si", "Si", "Ta", "Ta", "Ta", "Ta", "Ta", "Ta", "Ta", "O", "Si", "O", "Si", "Ga", "O", "O", "O", "O", "O", "Ga", "Ga", "O", "Ga", "Ga", "Ga", "Ga", "O", "O", "O", "O", "O", "O", "O", "O", "Ga", "Ga", "Ga", "Ga", "O", "Ga", "Ga", "O", "Ga", "Ga", "O", "O", "O", "O", "O", "O", "O", "O", "O", "O", "O", "O", "O", "O", "Ga", "Ga", "Ga", "Ga", "Ga", "Ga", "Ga", "Ga", "O", "O", "O", "O", "O", "O", "O", "O", "Ga", "Ga", "Ga", "Ga", "Ga", "Ga", "Ga", "Ga", "O", "O", "O", "O", "O", "O", "O", "O", "O", "O", "O", "O", "O", "O", "O", "O", "Ga", "Ga", "Ga", "Ga", "Ga", "Ga", "Ga", "Ga", "O", "O", "O", "O", "O", "O", "O", "O", "Ga", "Ga", "Ga", "Ga", "Ga", "Ga", "Ga", "Ga", "O", "O", "O", "O", "O", "O", "O", "O", "O", "O", "O", "O", "O", "O", "O", "O", "Ga", "Ga", "Ga", "Ga", "Ga", "Ga", "Ga", "Ga", "O", "O", "O", "O", "O", "O", "O", "O", "Ga", "Ga", "Ga", "Ga", "Ga", "Ga", "O", "Ga", "O", "O", "Ga", "O", "O", "O", "O", "O", "O", "O", "O", "Ga", "Ta", "O", "Ta", "Si", "Ta", "Si", "Ta", "Ga", "Ta", "Ta", "Si", "Si", "Si", "Si", "Ta", "Ta", "Ta", "Ta", "Ta", "Ta", "Ta", "Ta", "Si", "Si", "Si", "Ta", "Ta", "Si", "Si", "Si", "Ta", "Ta", "Ta", "Ta", "Ta", "Ta", "Ta", "Ta", "Si", "Si", "Si", "Ta", "Ta", "Si", "Si", "Si", "Ta", "Ta", "Ta", "Ta", "Ta", "Ta", "Ta", "Ta", "Si", "Si"], "cartesian_positions_angstrom": [[5.781, 9.163, -15.355], [5.77, 3.31, -15.278], [5.797, 6.226, -15.314], [5.78, 0.425, -15.277], [1.753, 8.018, -14.438], [1.975, 0.411, -14.34], [3.541, 6.202, -14.285], [3.773, 10.29, -14.264], [1.706, 4.482, -14.219], [3.732, 2.188, -14.166], [4.882, 7.974, -13.109], [0.552, 2.043, -13.056], [0.67, 10.271, -13.074], [5.031, 4.558, -12.959], [2.485, 9.154, -12.878], [0.815, 6.446, -12.705], [4.776, 10.397, -12.331], [4.655, 0.575, -12.291], [2.858, 2.979, -11.747], [4.184, 7.791, -11.242], [1.516, 1.585, -11.209], [1.481, 7.024, -11.17], [1.27, 10.215, -11.1], [4.987, 5.061, -11.036], [2.476, 8.685, -10.917], [0.092, 3.449, -10.726], [1.872, 4.156, -10.649], [1.204, 0.122, -10.05], [4.998, 6.686, -9.888], [4.169, 0.848, -9.874], [1.923, 5.767, -9.822], [2.747, 0.004, -9.048], [5.748, 0.202, -9.044], [2.657, 8.712, -9.037], [5.657, 8.432, -9.014], [3.467, 2.604, -9.02], [3.459, 6.103, -8.959], [0.314, 5.88, -8.944], [0.202, 2.922, -8.932], [1.858, 2.83, -8.034], [1.11, 8.632, -7.958], [4.196, 8.73, -7.91], [4.82, 2.932, -7.774], [1.832, 4.498, -7.22], [5.86, 11.535, -7.08], [2.782, 11.474, -7.073], [1.225, 10.288, -7.148], [0.247, 5.669, -7.036], [3.265, 5.767, -7.03], [4.309, 10.341, -7.075], [4.776, 4.55, -6.974], [1.522, 1.358, -6.938], [1.533, 7.164, -6.887], [4.524, 7.231, -6.836], [4.571, 1.364, -6.842], [0.077, 5.932, -5.095], [-0.034, 0.13, -5.094], [3.067, 5.941, -5.074], [2.958, 0.122, -5.105], [0.0, 8.578, -4.931], [0.0, 2.77, -4.931], [3.038, 8.578, -4.931], [3.038, 2.77, -4.931], [1.519, 7.369, -4.864], [1.519, 1.561, -4.864], [4.557, 7.369, -4.864], [4.557, 1.561, -4.864], [0.0, 4.38, -4.054], [0.0, 10.188, -4.054], [3.038, 4.38, -4.054], [3.038, 10.188, -4.054], [1.519, 4.423, -3.02], [1.519, 10.231, -3.02], [4.557, 4.423, -3.02], [4.557, 10.231, -3.02], [1.519, 7.234, -2.931], [1.519, 1.426, -2.931], [4.557, 7.234, -2.931], [4.557, 1.426, -2.931], [3.038, 7.276, -1.897], [3.038, 1.469, -1.897], [0.0, 7.276, -1.897], [0.0, 1.469, -1.897], [1.519, 4.288, -1.087], [1.519, 10.096, -1.087], [4.557, 4.288, -1.087], [4.557, 10.096, -1.087], [3.038, 3.079, -1.02], [3.038, 8.886, -1.02], [0.0, 3.079, -1.02], [0.0, 8.886, -1.02], [3.038, 5.69, -0.913], [3.038, 11.498, -0.913], [0.0, 5.69, -0.913], [0.0, 11.498, -0.913], [1.519, 4.504, 0.913], [1.519, 10.312, 0.913], [4.557, 4.504, 0.913], [4.557, 10.312, 0.913], [1.519, 7.116, 1.02], [1.519, 1.308, 1.02], [4.557, 7.116, 1.02], [4.557, 1.308, 1.02], [3.038, 5.907, 1.087], [3.038, 0.099, 1.087], [0.0, 5.907, 1.087], [0.0, 0.099, 1.087], [1.519, 2.918, 1.897], [1.519, 8.726, 1.897], [4.557, 2.918, 1.897], [4.557, 8.726, 1.897], [3.038, 2.961, 2.931], [3.038, 8.769, 2.931], [0.0, 2.961, 2.931], [0.0, 8.769, 2.931], [3.038, 5.772, 3.02], [3.038, 11.58, 3.02], [0.0, 5.772, 3.02], [0.0, 11.58, 3.02], [4.557, 5.814, 4.054], [4.557, 0.006, 4.054], [1.519, 5.814, 4.054], [1.519, 0.006, 4.054], [3.038, 2.826, 4.864], [3.038, 8.634, 4.864], [0.0, 2.826, 4.864], [0.0, 8.634, 4.864], [4.557, 1.616, 4.931], [4.557, 7.424, 4.931], [1.519, 1.616, 4.931], [1.519, 7.424, 4.931], [4.547, 4.236, 5.058], [4.56, 10.036, 5.05], [1.517, 4.236, 5.066], [1.528, 10.039, 5.056], [6.079, 8.841, 6.874], [6.061, 3.056, 6.879], [3.041, 3.056, 6.891], [3.05, 8.835, 6.891], [0.008, 11.453, 6.971], [3.068, 11.451, 6.972], [6.054, 5.653, 6.98], [3.018, 5.655, 7.026], [1.537, 10.263, 7.022], [4.575, 10.243, 7.03], [4.539, 4.443, 7.055], [1.497, 4.444, 7.06], [6.059, 1.458, 7.821], [3.082, 1.451, 7.83], [6.058, 7.262, 7.829], [3.029, 7.268, 7.874], [1.529, 1.505, 8.797], [4.574, 1.479, 8.907], [1.478, 7.278, 8.916], [4.571, 7.289, 8.934], [1.557, 10.089, 8.946], [4.605, 10.093, 8.985], [4.532, 4.357, 9.034], [1.455, 4.38, 9.037], [0.055, 10.241, 9.968], [3.071, 10.185, 9.992], [2.992, 4.277, 10.047], [6.028, 4.29, 10.085], [1.531, 1.453, 10.68], [1.582, 7.247, 10.792], [3.002, 0.155, 10.895], [4.408, 7.208, 10.822], [0.088, 0.173, 10.922], [2.983, 5.907, 10.948], [4.563, 1.434, 10.899], [3.059, 8.573, 10.931], [3.001, 2.701, 10.998], [0.03, 2.717, 11.013], [0.162, 8.729, 11.147], [5.93, 5.938, 11.169], [1.524, 7.254, 12.764], [4.609, 1.175, 12.819], [4.275, 7.176, 12.948], [0.854, 9.119, 12.916], [5.947, 5.992, 13.379], [1.487, 4.784, 13.459], [2.822, 6.181, 14.089], [2.989, 10.116, 14.355], [4.784, 0.318, 14.387], [4.472, 4.126, 14.372], [4.808, 8.37, 14.558], [2.784, 2.227, 14.598], [0.733, 4.09, 15.267], [0.76, 10.126, 15.374], [0.733, 1.288, 15.527], [0.795, 7.242, 15.478], [2.981, 4.287, 16.214], [4.584, 10.132, 16.33], [4.801, 5.989, 16.468], [2.823, 8.374, 16.546], [4.756, 2.513, 16.607], [2.787, 0.165, 16.638], [5.818, 8.316, 17.68], [5.811, 0.2, 17.767], [1.747, 5.994, 17.643], [1.745, 2.519, 17.681], [6.054, 4.26, 17.839], [1.505, 10.056, 17.914], [3.767, 1.362, 18.805], [3.781, 10.055, 18.804], [3.783, 4.273, 18.742], [3.782, 7.145, 18.739], [1.516, 4.261, 19.622], [6.045, 10.054, 19.676], [5.824, 6.009, 19.855], [1.743, 0.193, 19.91], [1.751, 8.309, 19.881], [5.819, 2.514, 19.879], [2.775, 2.516, 21.004], [2.786, 6.001, 20.994], [4.782, 0.204, 21.025], [4.777, 8.306, 21.014], [3.003, 10.063, 21.26], [4.562, 4.257, 21.227], [0.75, 7.155, 22.113], [0.749, 4.251, 22.101], [0.74, 10.068, 22.133], [0.743, 1.358, 22.135], [4.55, 10.078, 22.995], [3.014, 4.244, 22.974], [2.775, 0.199, 23.239], [4.787, 5.998, 23.202], [4.778, 2.501, 23.229], [2.776, 8.33, 23.229], [5.815, 8.341, 24.328], [5.804, 0.194, 24.382], [1.771, 5.98, 24.322], [1.752, 2.515, 24.373], [6.065, 4.231, 24.572], [1.511, 10.084, 24.617]]}, "structure_relaxed_in_r2scan": {"lattice_angstrom": [[6.077, 0.0, 0.0], [0.0, 11.616, 0.0], [-2.005, -2.018, 40.821]], "species": ["Si", "Si", "Ta", "Ta", "Ta", "Si", "Si", "Ta", "Ta", "Ta", "Ta", "Ta", "Ta", "Ta", "O", "Si", "O", "Si", "Ga", "O", "O", "O", "O", "O", "Ga", "Ga", "O", "Ga", "Ga", "Ga", "Ga", "O", "O", "O", "O", "O", "O", "O", "O", "Ga", "Ga", "Ga", "Ga", "O", "Ga", "Ga", "O", "Ga", "Ga", "O", "O", "O", "O", "O", "O", "O", "O", "O", "O", "O", "O", "O", "O", "Ga", "Ga", "Ga", "Ga", "Ga", "Ga", "Ga", "Ga", "O", "O", "O", "O", "O", "O", "O", "O", "Ga", "Ga", "Ga", "Ga", "Ga", "Ga", "Ga", "Ga", "O", "O", "O", "O", "O", "O", "O", "O", "O", "O", "O", "O", "O", "O", "O", "O", "Ga", "Ga", "Ga", "Ga", "Ga", "Ga", "Ga", "Ga", "O", "O", "O", "O", "O", "O", "O", "O", "Ga", "Ga", "Ga", "Ga", "Ga", "Ga", "Ga", "Ga", "O", "O", "O", "O", "O", "O", "O", "O", "O", "O", "O", "O", "O", "O", "O", "O", "Ga", "Ga", "Ga", "Ga", "Ga", "Ga", "Ga", "Ga", "O", "O", "O", "O", "O", "O", "O", "O", "Ga", "Ga", "Ga", "Ga", "Ga", "Ga", "O", "Ga", "O", "O", "Ga", "O", "O", "O", "O", "O", "O", "O", "O", "Ga", "Ta", "O", "Ta", "Si", "Ta", "Si", "Ta", "Ga", "Ta", "Ta", "Si", "Si", "Si", "Si", "Ta", "Ta", "Ta", "Ta", "Ta", "Ta", "Ta", "Ta", "Si", "Si", "Si", "Ta", "Ta", "Si", "Si", "Si", "Ta", "Ta", "Ta", "Ta", "Ta", "Ta", "Ta", "Ta", "Si", "Si", "Si", "Ta", "Ta", "Si", "Si", "Si", "Ta", "Ta", "Ta", "Ta", "Ta", "Ta", "Ta", "Ta", "Si", "Si"], "cartesian_positions_angstrom": [[5.781, 9.192, -15.359], [5.776, 3.376, -15.291], [5.802, 6.277, -15.345], [5.807, 0.474, -15.303], [1.782, 8.089, -14.451], [1.989, 0.463, -14.304], [3.558, 6.228, -14.256], [3.812, 10.343, -14.259], [1.729, 4.519, -14.222], [3.737, 2.256, -14.175], [4.865, 8.021, -13.111], [0.543, 2.128, -13.091], [0.703, 10.28, -13.073], [5.078, 4.611, -12.93], [2.584, 9.169, -12.864], [0.84, 6.51, -12.701], [4.788, 10.556, -12.347], [4.66, 0.711, -12.236], [2.833, 3.014, -11.778], [4.241, 7.85, -11.2], [1.534, 1.578, -11.211], [1.529, 7.041, -11.163], [1.271, 10.206, -11.097], [4.967, 5.071, -11.008], [2.518, 8.708, -10.905], [0.088, 3.409, -10.732], [1.876, 4.122, -10.58], [1.206, 0.133, -10.057], [4.986, 6.674, -9.888], [4.156, 0.831, -9.862], [1.921, 5.765, -9.838], [2.732, -0.001, -9.009], [5.758, 0.19, -9.015], [2.667, 8.731, -9.008], [5.669, 8.45, -8.966], [3.462, 2.585, -8.976], [3.445, 6.109, -8.937], [0.321, 5.908, -8.933], [0.187, 2.921, -8.909], [1.846, 2.839, -8.046], [1.123, 8.648, -7.945], [4.203, 8.742, -7.895], [4.814, 2.937, -7.764], [1.822, 4.495, -7.18], [5.868, 11.538, -7.08], [2.782, 11.478, -7.068], [1.234, 10.288, -7.086], [0.245, 5.673, -7.043], [3.257, 5.771, -7.033], [4.313, 10.348, -7.035], [4.772, 4.557, -6.952], [1.525, 1.367, -6.909], [1.529, 7.168, -6.861], [4.518, 7.23, -6.814], [4.58, 1.365, -6.817], [0.071, 5.937, -5.071], [-0.033, 0.14, -5.06], [3.065, 5.945, -5.049], [2.962, 0.134, -5.071], [0.0, 8.578, -4.931], [0.0, 2.77, -4.931], [3.038, 8.578, -4.931], [3.038, 2.77, -4.931], [1.519, 7.369, -4.864], [1.519, 1.561, -4.864], [4.557, 7.369, -4.864], [4.557, 1.561, -4.864], [0.0, 4.38, -4.054], [0.0, 10.188, -4.054], [3.038, 4.38, -4.054], [3.038, 10.188, -4.054], [1.519, 4.423, -3.02], [1.519, 10.231, -3.02], [4.557, 4.423, -3.02], [4.557, 10.231, -3.02], [1.519, 7.234, -2.931], [1.519, 1.426, -2.931], [4.557, 7.234, -2.931], [4.557, 1.426, -2.931], [3.038, 7.276, -1.897], [3.038, 1.469, -1.897], [0.0, 7.276, -1.897], [0.0, 1.469, -1.897], [1.519, 4.288, -1.087], [1.519, 10.096, -1.087], [4.557, 4.288, -1.087], [4.557, 10.096, -1.087], [3.038, 3.079, -1.02], [3.038, 8.886, -1.02], [0.0, 3.079, -1.02], [0.0, 8.886, -1.02], [3.038, 5.69, -0.913], [3.038, 11.498, -0.913], [0.0, 5.69, -0.913], [0.0, 11.498, -0.913], [1.519, 4.504, 0.913], [1.519, 10.312, 0.913], [4.557, 4.504, 0.913], [4.557, 10.312, 0.913], [1.519, 7.116, 1.02], [1.519, 1.308, 1.02], [4.557, 7.116, 1.02], [4.557, 1.308, 1.02], [3.038, 5.907, 1.087], [3.038, 0.099, 1.087], [0.0, 5.907, 1.087], [0.0, 0.099, 1.087], [1.519, 2.918, 1.897], [1.519, 8.726, 1.897], [4.557, 2.918, 1.897], [4.557, 8.726, 1.897], [3.038, 2.961, 2.931], [3.038, 8.769, 2.931], [0.0, 2.961, 2.931], [0.0, 8.769, 2.931], [3.038, 5.772, 3.02], [3.038, 11.58, 3.02], [0.0, 5.772, 3.02], [0.0, 11.58, 3.02], [4.557, 5.814, 4.054], [4.557, 0.006, 4.054], [1.519, 5.814, 4.054], [1.519, 0.006, 4.054], [3.038, 2.826, 4.864], [3.038, 8.634, 4.864], [0.0, 2.826, 4.864], [0.0, 8.634, 4.864], [4.557, 1.616, 4.931], [4.557, 7.424, 4.931], [1.519, 1.616, 4.931], [1.519, 7.424, 4.931], [4.547, 4.229, 5.035], [4.557, 10.028, 5.026], [1.519, 4.229, 5.042], [1.525, 10.031, 5.032], [6.074, 8.843, 6.854], [6.062, 3.057, 6.858], [3.04, 3.058, 6.871], [3.044, 8.834, 6.873], [-0.001, 11.458, 6.932], [3.057, 11.455, 6.94], [6.059, 5.656, 6.951], [3.026, 5.659, 7.0], [1.528, 10.264, 7.018], [4.566, 10.247, 7.026], [4.545, 4.444, 7.055], [1.502, 4.446, 7.06], [6.048, 1.454, 7.815], [3.07, 1.448, 7.825], [6.058, 7.259, 7.822], [3.035, 7.265, 7.882], [1.517, 1.502, 8.775], [4.563, 1.476, 8.881], [1.479, 7.272, 8.891], [4.578, 7.288, 8.918], [1.534, 10.097, 8.925], [4.588, 10.107, 8.958], [4.549, 4.353, 9.009], [1.463, 4.376, 9.011], [0.033, 10.228, 9.966], [3.053, 10.181, 9.979], [3.005, 4.284, 10.029], [6.04, 4.31, 10.087], [1.52, 1.456, 10.67], [1.581, 7.231, 10.781], [2.984, 0.162, 10.849], [4.438, 7.236, 10.837], [0.068, 0.181, 10.877], [3.006, 5.916, 10.9], [4.55, 1.432, 10.905], [3.048, 8.565, 10.881], [2.996, 2.702, 10.95], [0.023, 2.714, 10.972], [0.119, 8.708, 11.117], [5.969, 5.948, 11.144], [1.544, 7.267, 12.734], [4.556, 1.174, 12.802], [4.296, 7.157, 12.91], [0.8, 9.097, 12.932], [5.957, 6.01, 13.42], [1.515, 4.79, 13.431], [2.81, 6.213, 14.036], [3.016, 10.1, 14.385], [4.772, 0.338, 14.387], [4.463, 4.115, 14.356], [4.82, 8.294, 14.618], [2.791, 2.231, 14.743], [0.754, 4.094, 15.268], [0.759, 10.119, 15.371], [0.745, 1.278, 15.484], [0.838, 7.195, 15.504], [2.995, 4.316, 16.256], [4.6, 10.134, 16.342], [4.817, 5.981, 16.497], [2.835, 8.363, 16.562], [4.8, 2.53, 16.604], [2.798, 0.163, 16.644], [5.826, 8.318, 17.692], [5.846, 0.217, 17.755], [1.751, 6.01, 17.701], [1.764, 2.522, 17.689], [6.078, 4.268, 17.842], [1.505, 10.051, 17.907], [3.783, 1.362, 18.814], [3.787, 10.065, 18.812], [3.808, 4.269, 18.768], [3.795, 7.162, 18.779], [1.536, 4.257, 19.658], [6.052, 10.066, 19.695], [5.843, 6.008, 19.894], [1.75, 0.2, 19.938], [1.751, 8.32, 19.917], [5.836, 2.51, 19.909], [2.795, 2.522, 21.033], [2.8, 6.004, 21.017], [4.789, 0.204, 21.048], [4.787, 8.32, 21.035], [3.012, 10.069, 21.281], [4.581, 4.256, 21.25], [0.761, 7.166, 22.148], [0.76, 4.251, 22.142], [0.755, 10.07, 22.174], [0.758, 1.353, 22.174], [4.572, 10.077, 23.045], [3.029, 4.25, 23.01], [2.79, 0.194, 23.284], [4.8, 6.004, 23.237], [4.788, 2.504, 23.272], [2.792, 8.332, 23.266], [5.831, 8.334, 24.398], [5.827, 0.192, 24.427], [1.77, 5.974, 24.345], [1.763, 2.532, 24.403], [6.071, 4.234, 24.638], [1.526, 10.086, 24.688]]}}], "notes_on_the_results": {"notes": ["in cells 1, 2 and 3 one or more of the contact's atoms have at least four O neighbours, as in their oxide, which the mixed layer's thickness can miss; the barrier is that of this reacted interface", "at electron barriers under 0.31 eV the Fermi level is inside r²SCAN's own conduction band, whose electrons may hold the barrier up", "the search could add or remove atoms at the chemical potentials given, as if from a reservoir, and the interface energy includes what that gained; had the two crystals been their only source, with pure elements left over, the same cells would give 2.07 J/m², or less if those elements reacted in turn", "the valence edge is the highest level on the k-mesh, without spin–orbit coupling, so the gap and the hole barrier may be a little over this method's converged values"]}, "run_times": ["structure search with the learned potential PET-MAD, 3 runs (235 to 247 atoms): 777 to 1,475 s each on 16 vCPUs (AMD EPYC, Intel Xeon).", "r²SCAN relaxation, 3 runs (235 to 247 atoms): 423 to 539 s each on 16 vCPUs (AMD EPYC).", "r²SCAN single point (245 atoms): 884 s on 16 vCPUs (AMD EPYC).", "r²SCAN single point, 2 runs (235 to 247 atoms): 328 to 349 s each on 16 vCPUs (Intel Xeon)."]}